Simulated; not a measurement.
{"formula": "Bi4V2O11", "space_group": "Cm", "property": "band gap under pressure", "method": {"name": "r²SCAN, from cells of slightly less and more volume with the shape and atoms relaxed, at 0 K", "program": "dft", "known_error": "In our tests of r²SCAN on nine mostly stiff crystals without moments, the gap's dE/d ln V was on average 1.0 eV from the measured one and its dE/dP 7 meV per GPa, though a soft crystal's error per GPa can be many times that."}, "notes": ["The slopes leave out spin–orbit coupling, which can change them.", "The remaining notes are on the crystal's structure and ground state.", "With spin–orbit coupling a gap in r²SCAN is usually too narrow, so it needn't be nearer the real one than the gap without."], "caution": "Some of these results are doubtful; see the notes after them.", "values": {"gap_slope_with_pressure_meV_per_GPa": null, "gap_slope_with_log_volume_eV": null, "least_direct_gap_slope_with_log_volume_eV": null, "hydrostatic_bulk_modulus_GPa": 48.9}, "structure": {"cell": {"a": 5.678, "b": 15.163, "c": 5.628, "beta": 92.18}, "sites": [["Bi", "4b", 0, 0.1612, 0], ["Bi", "4b", 0.0706, 0.3238, 0.4775], ["V", "2a", 0.0725, 0, 0.5126], ["V", "2a", 0.5022, 0, 0.9423], ["O", "2a", 0.2796, 0, 0.1191], ["O", "2a", 0.3732, 0, 0.6434], ["O", "2a", 0.9184, 0, 0.7548], ["O", "4b", 0.1319, 0.3988, -0.0022], ["O", "4b", 0.3006, 0.2472, 0.2248], ["O", "4b", 0.3201, 0.2502, 0.7073], ["O", "4b", 0.4913, 0.4023, 0.3819]], "relaxed_in": "r²SCAN", "starting_structure": "a calculated one from the Alexandria database"}, "ground_state": {"method": "r²SCAN", "program": "dft", "energy_above_hull_meV_per_atom": 11, "band_gap_eV": 2.82, "band_gap_with_spin_orbit_eV": 2.65, "magnetic_order": "none"}, "notes_on_the_results": {"notes": ["With 2% less and more volume (steps of 0.02 in ln V), and the shape and atoms relaxed, the pressure changes by +1.07 and −0.89 GPa, which is a bulk modulus of 48.9 GPa. Each 1% of volume changes a by 0.34%, b by 0.23% and c by 0.45%, and the angles too.", "The r²SCAN gap changes by −42 meV when squeezed and by +30 meV when stretched. Those make no single slope. The squeezed side alone gives a dE/d ln V of 2.10 eV and the stretched side 1.48, and neither counts as a result.", "The least direct gap changes by −52 meV when squeezed and by +19 meV when stretched. Those make no single slope. The squeezed side alone gives a dE/d ln V of 2.61 eV and the stretched side 0.95, and neither counts as a result.", "The remaining notes are on the crystal's structure and ground state.", "The crystal's relaxation moved far from the starting structure.", "The crystal lies 11 meV per atom above another structure of this formula, one from the Materials Project in space group P2_1/c.", "By learned potentials' estimate, a mixture with Bi₃VO₇ (from OQMD, space group P-1), which is large and not calculated here, lies about 10 meV per atom below the lowest calculated mixture of competing phases. That is too little for an estimate to count, so the energy above the hull may be too low. The estimate rests on a structure that a learned potential relaxed, and DFT didn't.", "Without spin–orbit coupling, a wide gap in r²SCAN of an oxide of Bi is typically within about 10% of the measured edge of absorption."]}, "run_times": {"this_property": ["r²SCAN relaxation in a fixed cell, 9 runs (17 atoms, 192 k-points): from 81 s (3 steps) to 4.5 min (10 steps) on 16 vCPUs, summing to 23 min.", "r²SCAN single point with band energies, 3 runs (17 atoms, 36 k-points): from 14 s (bands at 47 k-points) to 22 s (bands at 63 k-points) on 16 vCPUs, summing to 58 s.", "Together these used 6.4 vCPU-hours."]}}